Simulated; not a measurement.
{"formula": "C21H19P", "space_group": "P1", "property": "electric field gradients and quadrupole couplings", "method": {"name": "r²SCAN+rVV10", "program": "dft", "known_error": "In our tests on 74 crystals, 83 quadrupole couplings of various elements lay typically 10% from the measured ones, and within 25% four times in five, though small ones can be far off."}, "notes": ["The gradients are for atoms at rest. Vzz is the tensor's principal value of largest size. A coupling is the size of eQVzz/h, for the isotope's tabulated quadrupole moment Q (Stone, IAEA, INDC(NDS)-0833, 2021). A site's number counts its element's sites in the structure's order.", "Our tests had no ²H. Where water or a CH₃, NH₃ or NH₄ group turns, a measured coupling is an average, and can be far smaller.", "The remaining notes are on the crystal's structure and ground state.", "In a crystal of molecules, the gap in r²SCAN+rVV10 was typically 35 to 45% narrower than by G₀W₀ in our tests."], "values": {"sites": {"C1": {"Vzz_1e21_V_per_m2": 2.62, "asymmetry": 0.19}, "C2": {"Vzz_1e21_V_per_m2": 3.03, "asymmetry": 0.12}, "C3": {"Vzz_1e21_V_per_m2": 3.03, "asymmetry": 0.14}, "C4": {"Vzz_1e21_V_per_m2": 3.12, "asymmetry": 0.06}, "C5": {"Vzz_1e21_V_per_m2": 2.97, "asymmetry": 0.2}, "C6": {"Vzz_1e21_V_per_m2": 2.65, "asymmetry": 0.21}, "C7": {"Vzz_1e21_V_per_m2": 3.12, "asymmetry": 0.32}, "C8": {"Vzz_1e21_V_per_m2": 2.47, "asymmetry": 0.32}, "C9": {"Vzz_1e21_V_per_m2": 2.02, "asymmetry": 0.73}, "C10": {"Vzz_1e21_V_per_m2": 3.25, "asymmetry": 0.26}, "C11": {"Vzz_1e21_V_per_m2": 2.86, "asymmetry": 0.11}, "C12": {"Vzz_1e21_V_per_m2": 3.1, "asymmetry": 0.11}, "C13": {"Vzz_1e21_V_per_m2": 0.65, "asymmetry": 0.4}, "C14": {"Vzz_1e21_V_per_m2": 2.96, "asymmetry": 0.18}, "C15": {"Vzz_1e21_V_per_m2": 2.95, "asymmetry": 0.06}, "C16": {"Vzz_1e21_V_per_m2": 2.92, "asymmetry": 0.16}, "C17": {"Vzz_1e21_V_per_m2": 3.18, "asymmetry": 0.05}, "C18": {"Vzz_1e21_V_per_m2": 2.56, "asymmetry": 0.48}, "C19": {"Vzz_1e21_V_per_m2": 3.12, "asymmetry": 0.06}, "C20": {"Vzz_1e21_V_per_m2": 2.42, "asymmetry": 0.5}, "C21": {"Vzz_1e21_V_per_m2": 3.19, "asymmetry": 0.1}, "H1": {"Vzz_1e21_V_per_m2": 2.84, "asymmetry": 0.05, "Vzz_axis": "towards a neighbouring C", "isotope": "2H", "quadrupole_coupling_size_MHz": 0.196, "highest_NQR_line_MHz": 0.15}, "H2": {"Vzz_1e21_V_per_m2": 2.88, "asymmetry": 0.07, "Vzz_axis": "towards a neighbouring C", "isotope": "2H", "quadrupole_coupling_size_MHz": 0.199, "highest_NQR_line_MHz": 0.153}, "H3": {"Vzz_1e21_V_per_m2": 2.84, "asymmetry": 0.07, "Vzz_axis": "towards a neighbouring C", "isotope": "2H", "quadrupole_coupling_size_MHz": 0.196, "highest_NQR_line_MHz": 0.15}, "H4": {"Vzz_1e21_V_per_m2": 2.87, "asymmetry": 0.06, "Vzz_axis": "towards a neighbouring C", "isotope": "2H", "quadrupole_coupling_size_MHz": 0.198, "highest_NQR_line_MHz": 0.152}, "H5": {"Vzz_1e21_V_per_m2": 2.87, "asymmetry": 0.06, "Vzz_axis": "towards a neighbouring C", "isotope": "2H", "quadrupole_coupling_size_MHz": 0.198, "highest_NQR_line_MHz": 0.152}, "H6": {"Vzz_1e21_V_per_m2": 2.78, "asymmetry": 0.07, "Vzz_axis": "towards a neighbouring C", "isotope": "2H", "quadrupole_coupling_size_MHz": 0.192, "highest_NQR_line_MHz": 0.147}, "H7": {"Vzz_1e21_V_per_m2": 2.85, "asymmetry": 0.07, "Vzz_axis": "towards a neighbouring C", "isotope": "2H", "quadrupole_coupling_size_MHz": 0.197, "highest_NQR_line_MHz": 0.151}, "H8": {"Vzz_1e21_V_per_m2": 2.86, "asymmetry": 0.06, "Vzz_axis": "towards a neighbouring C", "isotope": "2H", "quadrupole_coupling_size_MHz": 0.197, "highest_NQR_line_MHz": 0.151}, "H9": {"Vzz_1e21_V_per_m2": 2.86, "asymmetry": 0.06, "Vzz_axis": "towards a neighbouring C", "isotope": "2H", "quadrupole_coupling_size_MHz": 0.198, "highest_NQR_line_MHz": 0.151}, "H10": {"Vzz_1e21_V_per_m2": 2.83, "asymmetry": 0.06, "Vzz_axis": "towards a neighbouring C", "isotope": "2H", "quadrupole_coupling_size_MHz": 0.196, "highest_NQR_line_MHz": 0.15}, "H11": {"Vzz_1e21_V_per_m2": 2.87, "asymmetry": 0.06, "Vzz_axis": "towards a neighbouring C", "isotope": "2H", "quadrupole_coupling_size_MHz": 0.198, "highest_NQR_line_MHz": 0.152}, "H12": {"Vzz_1e21_V_per_m2": 2.87, "asymmetry": 0.03, "Vzz_axis": "towards a neighbouring C", "isotope": "2H", "quadrupole_coupling_size_MHz": 0.198, "highest_NQR_line_MHz": 0.15}, "H13": {"Vzz_1e21_V_per_m2": 2.9, "asymmetry": 0.06, "Vzz_axis": "towards a neighbouring C", "isotope": "2H", "quadrupole_coupling_size_MHz": 0.201, "highest_NQR_line_MHz": 0.153}, "H14": {"Vzz_1e21_V_per_m2": 2.76, "asymmetry": 0.02, "Vzz_axis": "towards a neighbouring C", "isotope": "2H", "quadrupole_coupling_size_MHz": 0.191, "highest_NQR_line_MHz": 0.144}, "H15": {"Vzz_1e21_V_per_m2": 2.86, "asymmetry": 0.06, "Vzz_axis": "towards a neighbouring C", "isotope": "2H", "quadrupole_coupling_size_MHz": 0.197, "highest_NQR_line_MHz": 0.151}, "H16": {"Vzz_1e21_V_per_m2": 2.89, "asymmetry": 0.08, "Vzz_axis": "towards a neighbouring C", "isotope": "2H", "quadrupole_coupling_size_MHz": 0.2, "highest_NQR_line_MHz": 0.154}, "H17": {"Vzz_1e21_V_per_m2": 2.8, "asymmetry": 0.03, "Vzz_axis": "towards a neighbouring C", "isotope": "2H", "quadrupole_coupling_size_MHz": 0.193, "highest_NQR_line_MHz": 0.146}, "H18": {"Vzz_1e21_V_per_m2": 2.86, "asymmetry": 0.06, "Vzz_axis": "towards a neighbouring C", "isotope": "2H", "quadrupole_coupling_size_MHz": 0.198, "highest_NQR_line_MHz": 0.152}, "H19": {"Vzz_1e21_V_per_m2": 2.84, "asymmetry": 0.07, "Vzz_axis": "towards a neighbouring C", "isotope": "2H", "quadrupole_coupling_size_MHz": 0.196, "highest_NQR_line_MHz": 0.15}, "P": {"Vzz_1e21_V_per_m2": -12.5, "asymmetry": 0.06}}}, "structure": {"cell": {"a": 5.526, "b": 8.069, "c": 8.996, "alpha": 102.17, "beta": 102.31, "gamma": 92.35}, "sites": [["C", "1a", 0, 0, 0], ["C", "1a", 0.0045, 0.1556, 0.9573], ["C", "1a", 0.0735, 0.7282, 0.3178], ["C", "1a", 0.1363, 0.7965, 0.4781], ["C", "1a", 0.2585, 0.3316, 0.5597], ["C", "1a", 0.3216, 0.2711, 0.418], ["C", "1a", 0.3343, 0.5153, 0.8231], ["C", "1a", 0.4049, 0.4645, 0.6744], ["C", "1a", 0.4688, 0.6045, 0.9626], ["C", "1a", 0.5311, 0.3436, 0.3834], ["C", "1a", 0.5698, 0.938, 0.8656], ["C", "1a", 0.5753, 0.093, 0.8215], ["C", "1a", 0.605, 0.2841, 0.2316], ["C", "1a", 0.6133, 0.538, 0.6378], ["C", "1a", 0.6734, 0.4786, 0.4955], ["C", "1a", 0.6926, 0.8645, 0.2982], ["C", "1a", 0.7531, 0.9309, 0.4582], ["C", "1a", 0.7819, 0.8899, 0.9558], ["C", "1a", 0.7917, 0.2022, 0.8673], ["C", "1a", 0.8518, 0.7622, 0.2258], ["C", "1a", 0.9758, 0.8972, 0.5485], ["H", "1a", 0.0214, 0.9494, 0.6736], ["H", "1a", 0.1673, 0.9628, 0.0683], ["H", "1a", 0.0943, 0.2738, 0.5838], ["H", "1a", 0.1742, 0.2403, 0.9931], ["H", "1a", 0.1981, 0.6471, 0.2644], ["H", "1a", 0.1438, 0.4721, 0.8206], ["H", "1a", 0.2069, 0.1656, 0.3336], ["H", "1a", 0.3097, 0.7687, 0.5469], ["H", "1a", 0.3727, 0.6244, 0.0577], ["H", "1a", 0.3992, 0.8542, 0.8308], ["H", "1a", 0.4093, 0.1289, 0.7515], ["H", "1a", 0.5068, 0.1625, 0.1651], ["H", "1a", 0.5204, 0.8936, 0.2288], ["H", "1a", 0.5678, 0.3766, 0.1581], ["H", "1a", 0.6278, 1.01, 0.5126], ["H", "1a", 0.7271, 0.6455, 0.7187], ["H", "1a", 0.8044, 0.2705, 0.2506], ["H", "1a", 0.7937, 0.3236, 0.8339], ["H", "1a", 0.8344, 0.5383, 0.47], ["P", "1a", 0.7933, 0.684, 0.0134]], "relaxed_in": "r²SCAN+rVV10", "starting_structure": "a measured one from the Crystallography Open Database"}, "ground_state": {"method": "r²SCAN+rVV10", "program": "dft", "energy_above_hull_meV_per_atom": 160, "magnetic_order": "none"}, "notes_on_the_results": {"notes": ["The remaining notes are on the crystal's structure and ground state.", "Its volume ends 6% smaller than in the measured structure from which it began. The calculation leaves out thermal and zero-point expansion."]}, "run_times": {"this_property": ["r²SCAN+rVV10 single point with electric field gradients (41 atoms, 112 k-points): 19 s on 16 vCPUs (AMD EPYC)."]}}